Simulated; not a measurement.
{"formula": "Nb3Ni6Al2", "space_group": "Im-3m", "property": "optical response and colour of a metal", "method": {"name": "r²SCAN", "program": "dft", "known_error": "In our tests on 21 metals, its reflectance near 633 nm missed the measured one by 4 percentage points in the median, but by 19 to 28 in copper, TiN and AuAl₂, and in an earlier test by 38 in VN."}, "notes": ["The spectrum is that of independent particles, without local fields or spin–orbit coupling. The free electrons' damping isn't calculated, but taken as 0.1 eV. The transitions between bands are smeared by 0.1 eV, and their lifetimes, which would smooth peaks and dips, are left out.", "A reflectance is a flat surface's at normal incidence, and the colour is that of its mirror reflection in daylight. They and ε are means over polarisations. The film is free-standing and has that mean ε, and the sunlight is AM1.5G. The sphere is far smaller than the wavelength, and a value for a range is a mean over photon energy.", "The lowest plasmon is taken as the first energy at which ε₁ rises through zero with an ε₂ under 2, or under 5 if that zero is sharp. The strongest peak of energy loss can lie far higher. Over 8 eV ε₁ often grazes zero, so the plasmon can be many eV wide, and another zero could have counted. Its energy hasn't been tested against measurement."], "structure": {"cell": {"a": 8.296}, "sites": [["Nb", "12e", 0.2616, 0, 0], ["Ni", "24h", 0, 0.3458, 0.3458], ["Al", "8c", 0.25, 0.25, 0.25]], "relaxed_in": "r²SCAN", "starting_structure": "a calculated one from the Alexandria database"}, "values": {"unscreened_plasma_energy_of_free_electrons_eV": 3.47, "lowest_plasmon_eV": 16.22, "interband_onset_eV": null, "reflectance_percent": {"450 nm": 61, "550 nm": 63, "633 nm": 63, "650 nm": 62}, "permittivity_at_633_nm": {"ε1": -1.9, "ε2": 35}, "interband_ε2": {"0.5 eV": 88, "0.75 eV": 59, "1 eV": 44, "1.25 eV": 33, "1.5 eV": 30, "2 eV": 34, "3 eV": 16, "5 eV": 8.0}, "plasmonic_quality_−ε1/ε2_at_633_nm": 0.05, "colour_CIELAB": {"L*": 83, "a*": 0, "b*": 2, "C*": 2}, "sunlight_absorbed_by_an_opaque_piece_percent": 36, "daylight_through_a_10_nm_film_percent": 15, "absorption_of_a_small_sphere_in_water_um2_per_um3": {"400 to 700 nm": 12, "700 to 1350 nm": 4.2}, "mean_interband_ε2_from_800_to_2500_nm": 48}, "ground_state": {"method": "r²SCAN", "program": "dft", "energy_above_hull_meV_per_atom": 44, "magnetic_order": "none"}, "notes_on_the_results": {"notes": ["The mean ε₁ first rises through zero at 1.48 eV, but with an ε₂ of 30 that is too damped to count as a plasmon. The lowest zero that is sharp, or has little loss, is the plasmon at 16.22 eV.", "The mean ε₂ of the transitions between bands is already over 1 at 0.3 eV, the lowest energy that is looked at, so no onset is given. A clear window, in which it stays under 1 just above the plasmon, is looked for only where the plasmon lies under 5 eV.", "The absorption of a small sphere of it in water has no strong, clear peak between 0.5 and 5 eV, but rises to 66 μm² per μm³ by 5 eV. The sphere's plasmon needs ε₁ near −3.5 and a small ε₂."]}, "run_times": {"this_property": ["r²SCAN single point with independent-particle optics (22 atoms, 6×6×6 k-mesh, 338 bands, k·p interpolation between the k-points): 3.9 min on 4 vCPUs (Intel Xeon)."]}}